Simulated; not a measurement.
{"formula": "CdGa2Br6", "space_group": "C2/c", "property": "Bader charges", "method": {"name": "r²SCAN+rVV10, with Bader's analysis of the density", "program": "our DFT code", "known_error": "In our tests on over 100 crystals, our DFT code's and VASP's mean charges of an element differed by 0.01 e in the median, and by about 0.3 e at most, in perchlorates, where our DFT code's match a calculation with all the electrons."}, "notes": ["Sites are numbered by element in the order of the structure's list, and are given only where an element's atoms differ by 0.05 e or more.", "A Bader charge is not an oxidation state: in a salt it's usually smaller, and in an alloy it also counts how the atoms share the space.", "Our own script averages the atoms' charges, and gives any maximum of the density on a bond between two like atoms of a non-metal or metalloid to those atoms.", "The remaining notes are on the crystal's structure and ground state.", "The gap of a halide in r²SCAN+rVV10 is typically 25 to 35% too narrow, by our tests."], "caution": "The crystal's structure or ground state is in some doubt; see the notes after the results.", "structure": {"cell": {"a": 14.5, "b": 11.536, "c": 6.704, "beta": 102.04}, "sites": [["Cd", "4e", 0, 0.06, 0.25], ["Ga", "8f", 0.084, 0.4254, 0.2608], ["Br", "8f", 0.1124, 0.0941, 0.6056], ["Br", "8f", 0.1676, 0.4199, 0.6212], ["Br", "8f", 0.1277, 0.2587, 0.1095]], "relaxed_in": "r²SCAN+rVV10", "starting_structure": "a calculated one from the Alexandria database"}, "values": {"mean_charges_e": {"Cd": 1.05, "Ga": 0.97, "Br": -0.5}, "charges_of_unlike_sites_e": {"Br1": -0.55, "Br2": -0.44, "Br3": -0.5}, "mean_basin_volumes_Å3": {"Cd": 17.8, "Ga": 16.4, "Br": 36.9}}, "ground_state": {"method": "r²SCAN+rVV10", "program": "our DFT code", "energy_above_hull_meV_per_atom": 38, "magnetic_order": "none"}, "notes_on_the_results": {"notes": ["The remaining notes are on the crystal's structure and ground state.", "The crystal's relaxation moved far from the starting structure."]}, "run_times": {"this_property": ["Our DFT code, r²SCAN+rVV10 single point with Bader charges (18 atoms, 75 k-points): 20 s on 16 vCPUs (Intel Xeon)."]}}